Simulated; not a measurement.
{"conductor": "Al3Ir (space group P6_3/mmc)", "space_group": "P6_3/mmc (194)", "shape": "a free-standing wire along [2-1-10]", "atoms_in_the_bare_cut's_repeat": "Al3Ir", "nominal_diameter_nm_at_r²SCAN's_lattice": 0.43, "series": ["The wires of Al3Ir (space group P6_3/mmc) along [2-1-10]"], "about": "The ballistic conductance counts the channels that are open along the current, with the atoms at rest. It's the most that this perfect periodic structure could pass, with ideal contacts, and isn't a resistivity: a real line conducts far less once it's longer than a mean free path, and roughness can scatter its surface's states most.", "method": "Plane-wave PAW DFT in VASP, in r²SCAN, PBEsol, RPBE and PBEsol+SOC, at 450 eV, with the datasets Al and Ir, about 11 Å of vacuum and no dipole correction. The structure is r²SCAN's, and in PBEsol and RPBE it's scaled evenly to that method's own bulk volume, without being relaxed again. PBEsol+SOC adds spin–orbit coupling to PBEsol's converged potential, without further self-consistency. The self-consistent run, which gives the work function, has a Gaussian smearing of 0.06 eV, and k-points that span 60 Å or more. In its fixed potential we took the bands and their slopes at 71 k-points in r²SCAN, on a mesh that is 8 times as fine near the Fermi level. Our own script then continued each level linearly across its cell of that mesh, found the chemical potential at 300 K, and averaged the number of open channels over the electrons' energies. The bulk's values are calculated likewise, along the same direction. The nominal diameter and cross-section are those of a cylinder that holds the conductor's atoms at the bulk's mean volume for an atom. The excess energy is at 0 K, over as much of the bulk crystal as its atoms make. 1 fΩ m² is 10⁻¹⁵ Ω m², and one quantum is 77.5 µS.", "structure_found_by": "Of the round cuts of about this diameter through the crystal, we took the one that breaks the fewest bonds for its girth and keeps near the formula, by a count of bonds and not by DFT. It keeps r²SCAN's bulk lattice along its axis, in the shortest repeat. PBEsol relaxed all its atoms, both as cut and from a shaken start with no symmetry. The shaken one ended no lower, to within 4 meV, so r²SCAN then relaxed the other. Longer repeats and other packings weren't searched, so it needn't be the lowest form, and a real wire might reconstruct or break up. r²SCAN's relaxation has 0.1 eV of smearing, and k-points that span 80 Å or more. With those it also tried a start with parallel moments. No moment of 0.1 μB stayed that lowers the cell by 3 meV. r²SCAN's final run at that structure had no spin and a conductance along [2-1-10] of 1.01 per fΩ m². Another start ended 14 meV lower, with a largest moment of 0.04 μB and a conductance along [2-1-10] of 0.824 per fΩ m². On k-points that span 150 Å, a new start gained 12.6 meV at best. We then relaxed it once more, from that other start, with those k-points and the final run's smearing, and with each stage taking the last one's density. It then lay 13 meV below the first of those two states. The results are all at this last structure, where the other methods have no spin, unless a start from r²SCAN's moments, scaled up, ended over 3 meV lower, and a gain of under 30 meV held on denser k-points (PBEsol+SOC had no such start). Another magnetic order may be lower still.", "tests": "Our sums gave free electrons' exact conductance within 1% in one, two and three dimensions, but they can miscount at a node or a small gap, usually upwards, unless the mesh there is very fine. Several metals' bulk conductances are within about 1% of those that a second code, our DFT code, gave by another method, and CoSi's and CuAl2's within 3%. A finer mesh moved most tested bulks' by at most about 1%. In six wires, of Cu, Ru, Mo, NiAl, CoSi and NbAs, a cutoff of 600 eV, 5 Å more vacuum or denser k-points in the self-consistent run moved r²SCAN's conductance by at most 1.3%, its excess energy by 0.2% and its work function by 0.09 eV (2%). Two other settings matter more. ", "lab_check": "The conductance hasn't been checked against measurements. The work functions missed our check, on 24 clean faces of ten elements, in films of 1.5 nm or more, against Derry, Kern and Worth's recommended values (as arXiv:1902.07811 quotes them). On average r²SCAN's were 0.28 eV (5.9%) off, PBEsol's 0.20 eV (4.2%) and RPBE's 0.41 eV (8.7%), mostly too low, where our mark was 5%. Their changes between faces were 38 to 43% off, against a mark of 35%, though about 89% had the right sign.", "doubts": ["Some of these results are doubtful; see the notes after them."], "results": {"r²SCAN": {"ballistic_conductance_along": {"[2-1-10]": {"in_quanta_of_2e2_over_h": 1.52, "per_area_of_the_cross_section_per_fOhm_m2": 0.822, "the_bulk's_per_fOhm_m2": 0.235, "over_the_bulk's": 3.5, "quanta_with_the_chemical_potential_shifted_by_eV": {"-0.2": 2.32, "+0.1": 1.49, "+0.2": 1.39}, "percent_in_the_up_spin": 66, "conductivity_over_the_bulk's_if_all_states_had_one_lifetime": 5.47}}, "density_of_states_at_the_chemical_potential_per_eV_and_atom_of_the_conductor": 0.275, "the_bulk's_density_of_states": 0.224, "work_function_eV": 3.81, "excess_energy_eV_per_atom": 1.755, "excess_energy_per_nominal_surface_J_m2": 1.97, "moments_in_the_atoms'_spheres_muB": {"least": -0.04, "most": 0.03, "sum": 0.05}}, "PBEsol": {"lengths_scaled_by": 0.9998, "ballistic_conductance_along": {"[2-1-10]": {"in_quanta_of_2e2_over_h": 1.86, "per_area_of_the_cross_section_per_fOhm_m2": 1.01, "the_bulk's_per_fOhm_m2": 0.268, "over_the_bulk's": 3.75, "quanta_with_the_chemical_potential_shifted_by_eV": {"-0.2": 1.01, "-0.1": 1.11, "+0.2": 1.87}, "conductivity_over_the_bulk's_if_all_states_had_one_lifetime": 4.46}}, "density_of_states_at_the_chemical_potential_per_eV_and_atom_of_the_conductor": 0.76, "the_bulk's_density_of_states": 0.249, "work_function_eV": 3.71, "excess_energy_eV_per_atom": 1.76, "excess_energy_per_nominal_surface_J_m2": 1.97}, "RPBE": {"lengths_scaled_by": 1.0118, "ballistic_conductance_along": {"[2-1-10]": {"in_quanta_of_2e2_over_h": 1.51, "per_area_of_the_cross_section_per_fOhm_m2": 0.799, "the_bulk's_per_fOhm_m2": 0.259, "over_the_bulk's": 3.09, "quanta_with_the_chemical_potential_shifted_by_eV": {"-0.2": 1.17, "-0.1": 1.46, "+0.1": 1.75, "+0.2": 1.98}, "percent_in_the_up_spin": 66, "conductivity_over_the_bulk's_if_all_states_had_one_lifetime": 4.52}}, "density_of_states_at_the_chemical_potential_per_eV_and_atom_of_the_conductor": 0.328, "the_bulk's_density_of_states": 0.251, "work_function_eV": 3.68, "excess_energy_eV_per_atom": 1.463, "excess_energy_per_nominal_surface_J_m2": 1.6, "moments_in_the_atoms'_spheres_muB": {"least": -0.03, "most": 0.02, "sum": 0.03}, "another_state_of_the_spins": {"from": "a run with no spin, so the values above are from larger starting moments", "the_cell's_energy_over_the_state_above_eV": 0.004, "moments_muB": "none", "check": "With k-points that span 150 Å, starting from larger moments lowered the cell by 3.92 meV at best, perhaps in another state. That is over 3 meV, so the lower state is taken.", "conductance_per_area_per_fOhm_m2": {"[2-1-10]": 0.984}}}, "PBEsol+SOC": {"lengths_scaled_by": 0.9998, "ballistic_conductance_along": {"[2-1-10]": {"in_quanta_of_2e2_over_h": 1.85, "per_area_of_the_cross_section_per_fOhm_m2": 1.0, "the_bulk's_per_fOhm_m2": 0.267, "over_the_bulk's": 3.76, "quanta_with_the_chemical_potential_shifted_by_eV": {"-0.2": 1.48, "-0.1": 1.13, "+0.1": 2.0, "+0.2": 1.97}, "conductivity_over_the_bulk's_if_all_states_had_one_lifetime": 4.75}}, "density_of_states_at_the_chemical_potential_per_eV_and_atom_of_the_conductor": 0.76, "the_bulk's_density_of_states": 0.254}}, "agreement_on_the_conductance_per_area": {"[2-1-10]": {"range_across_methods_as_percent_of_their_mean": 23, "it_is": "above the bulk's in every method"}}, "inside_the_wire": {"about": "In r²SCAN. The shares of the conductance along [2-1-10] weigh each state by its projections on the atoms' spheres, which favour d orbitals.", "a_bond_joins_atoms_of_the_ideal_cut_within_A": 3.06, "percent_of_the_bulk's_bonds_lost": 57, "mean_change_in_a_bond's_length_percent": -3.8, "widest_distance_across_between_nuclei_A": 2.6, "percent_of_atoms_that_lost_a_bond": 100, "percent_of_the_conductance_on_those": 100}, "structure_in_r²SCAN": {"repeat_A": [[4.2693, 0.0, 0.0]], "currents'_directions": {"[2-1-10]": [1.0, 0.0, 0.0]}, "atoms_A": [["Ir", 2.135, 3.55, 6.149], ["Al", 0.0, 2.064, 6.149], ["Al", 0.0, 4.293, 4.862], ["Al", 0.0, 4.293, 7.436]]}, "notes_on_the_results": {"doubts": ["It has moments in r²SCAN, unlike the bulk in these runs. r²SCAN tends to overestimate a metal's moments, so they may be too large or spurious.", "Only r²SCAN's and RPBE's values are of a state with spin, as the other methods' final runs have none, which is part of their spread.", "In r²SCAN two starts ended in different states of the spins, and this is the lowest that we found.", "In RPBE two starts ended in different states of the spins. "]}, "run_times": ["r²SCAN relaxation of a bulk crystal, in VASP, 2 runs (8 atoms): 83 to 162 s each on 16 vCPUs (AMD EPYC, Intel Xeon).", "r²SCAN bands of a bulk crystal, in VASP (8 atoms): 291 s on 32 vCPUs (AMD EPYC).", "PBEsol relaxation of a bulk crystal, in VASP, 2 runs (8 atoms): 23 to 60 s each on 16 vCPUs (AMD EPYC, Intel Xeon).", "PBEsol bands of a bulk crystal, in VASP (8 atoms): 120 s on 32 vCPUs (Intel Xeon).", "RPBE relaxation of a bulk crystal, in VASP, 2 runs (8 atoms): 17 to 88 s each on 16 vCPUs (AMD EPYC).", "RPBE bands of a bulk crystal, in VASP (8 atoms): 118 s on 32 vCPUs (AMD EPYC).", "PBEsol bands with spin–orbit coupling of a bulk crystal, in VASP (8 atoms): 582 s on 32 vCPUs (Intel Xeon).", "PBEsol relaxation of a wire, in VASP, 2 runs (4 atoms): 36 to 55 s each on 16 vCPUs (AMD EPYC, Intel Xeon).", "r²SCAN relaxation of a wire, in VASP (4 atoms): 55 s on 16 vCPUs (AMD EPYC).", "r²SCAN single point of a wire, in VASP, 6 runs (4 atoms): 24 to 276 s each on 16 vCPUs (AMD EPYC, Intel Xeon).", "r²SCAN bands of a wire, in VASP, 2 runs (4 atoms): 257 to 436 s each on 16 vCPUs (AMD EPYC, Intel Xeon).", "r²SCAN single point of a bulk crystal, in VASP (8 atoms): 365 s on 16 vCPUs (Intel Xeon).", "PBEsol bands of a wire, in VASP, 2 runs (4 atoms): 86 to 136 s each on 16 vCPUs (AMD EPYC, Intel Xeon).", "PBEsol single point of a bulk crystal, in VASP (8 atoms): 101 s on 16 vCPUs (AMD EPYC).", "RPBE bands of a wire, in VASP, 3 runs (4 atoms): 97 to 157 s each on 16 vCPUs (AMD EPYC, Intel Xeon).", "RPBE single point of a bulk crystal, in VASP (8 atoms): 116 s on 16 vCPUs (AMD EPYC).", "PBEsol bands with spin–orbit coupling of a wire, in VASP, 2 runs (4 atoms): 338 to 344 s each on 16 vCPUs (AMD EPYC, Intel Xeon).", "r²SCAN relaxation and then bands of a wire, in VASP (4 atoms): 614 s on 16 vCPUs (AMD EPYC).", "PBEsol single point of a wire, in VASP (4 atoms): 26 s on 16 vCPUs (Intel Xeon).", "RPBE single point of a wire, in VASP, 4 runs (4 atoms): 39 to 119 s each on 16 vCPUs (AMD EPYC, Intel Xeon)."]}